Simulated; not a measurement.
{"formula": "Co2SbTe3", "space_group": "Pm", "property": "magnetic ordering temperature, exchange couplings and magnons", "method": {"name": "r²SCAN linear response, with a classical Monte Carlo", "program": "The DFT code and UppASD 6.0.2"}, "notes": ["The spins are turned slightly, with all the electrons free to relax, and the energy is mapped on E = −Σ J e·e over pairs of unit vectors, so a positive J favours parallel spins.", "The Curie–Weiss temperature is much rougher than an ordering temperature, and can have the wrong sign where couplings compete.", "A coupling's neighbours are the number of such pairs that an atom of its first site has, on average.", "An element's sites are numbered as they come in the structure.", "The values leave out spin–orbit coupling.", "The remaining notes are on the crystal's structure and ground state.", "r²SCAN can give a metal moments that are too large, or that the real one lacks, and can choose the wrong order."], "caution": "Some of these results are doubtful; see the notes after them.", "values": {"curie_temperature_K": 268, "mean_field_temperature_K": 314, "curie_weiss_temperature_K": 314, "model_keeps_the_order": true, "magnon_bandwidth_meV": 399, "spin_wave_stiffness_meV_Å2": 2000, "exchange_stiffness_pJ_per_m": 6.3, "mean_spins_with_what_they_induce_μB": {"Co1": 0.71, "Co2": 0.31}, "chief_couplings": [{"pair": "Co1–Co1", "distance_Å": 3.91, "neighbours": 2, "J_meV": 15.6}, {"pair": "Co1–Co1", "distance_Å": 6.57, "neighbours": 4, "J_meV": 2.5}, {"pair": "Co1–Co1", "distance_Å": 7.82, "neighbours": 2, "J_meV": 1.7}, {"pair": "Co2–Co2", "distance_Å": 3.91, "neighbours": 2, "J_meV": 2.1}, {"pair": "Co1–Co2", "distance_Å": 4.53, "neighbours": 4, "J_meV": 2.6}, {"pair": "Co1–Co2", "distance_Å": 4.55, "neighbours": 4, "J_meV": 3.1}, {"pair": "Co1–Co2", "distance_Å": 7.16, "neighbours": 2, "J_meV": 1.2}, {"pair": "Co1–Co2", "distance_Å": 7.16, "neighbours": 6, "J_meV": 0.6}]}, "structure": {"cell": {"a": 5.285, "b": 3.911, "c": 6.265, "beta": 90.42}, "sites": [["Co", "1a", 0, 0, 0], ["Co", "1b", 0.499, 0.5, 0.5009], ["Sb", "1a", 0.7722, 0, 0.3634], ["Te", "1a", 0.2174, 0, 0.632], ["Te", "1b", 0.2775, 0.5, 0.1408], ["Te", "1b", 0.7214, 0.5, 0.8605]], "relaxed_in": "r²SCAN", "starting_structure": "a calculated one from the Open Quantum Materials Database"}, "ground_state": {"method": "r²SCAN", "program": "dft", "energy_above_hull_meV_per_atom": 8, "magnetic_order": "ferromagnetic"}, "notes_on_the_results": {"notes": ["In this calculation it is a metal. The moment on Sb (0.13 μB) counts as induced, and not as a spin. Induced moments are by Hirshfeld's partitioning.", "All of one atom's couplings add up to: Co1 +97.6, Co2 +47.3 meV. The model fades them out between 12 and 24 Å, and each sum is of the faded ones, though the chief couplings are given whole. Couplings that aren't listed change these sums markedly.", "In the model this order is stable against every small turn, so no spiral, canting or other order lies lower.", "Moments this small change their size as they turn, which the model leaves out, so the temperatures may be wrong by a factor of two or more.", "The magnons are from linear spin-wave theory without anisotropy. Their stiffness is the geometric mean of three principal values that run from 1800 to 2200 meV Å². The higher magnons would be broadened by the electrons' spin flips. The model holds these small moments at a fixed size, so its magnons may be far off.", "The response is on a k-mesh of 768 points, with a smearing of 0.1 eV.", "A metal's distant couplings converge slowly. In our test on 142 metals of up to 16 atoms, by the force theorem, a k-mesh 1.5 times as fine, with the couplings faded out by 36 Å, changed the mean-field temperature by a median 1%. It changed those stiffnesses and magnon speeds that we would give as values by a median 3%, and one in ten by over 14%, and it reversed the order's stability against small turns in 9 of the metals."]}, "run_times": {"this_property": ["r²SCAN single point (6 atoms, 120 k-points, spin-polarised, light settings): 16 s on 4 vCPUs (AMD EPYC).", "r²SCAN single point with exchange couplings (6 atoms, 768 k-points, spin-polarised): 10 min on 16 vCPUs (Intel Xeon).", "UppASD, classical Heisenberg Monte Carlo temperature scan with the model's ground state and spin waves (2 spins and 886 couplings per cell, supercells of some thousands of spins): 6.0 min on 2 vCPUs (AMD EPYC).", "Together these used 2.9 vCPU-hours."]}}